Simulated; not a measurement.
{"title": "CH₃* + H* → CH₂* + H₂(g), at two bonded surface atoms (Si–CH₃ and C–H) on otherwise H-covered 4H-SiC(11-20)", "sort": "elimination from an adsorbed fragment", "process": "epitaxy on 4H-SiC from the vapour, or its doping, pretreatment or contamination", "equation": "CH₃* + H* → CH₂* + H₂(g)", "surface": "H-covered 4H-SiC(11-20): the unreconstructed a-plane. Each dangling bond bears H, except at the reacting site. The site is two bonded surface atoms (Si and C), of which the first bears CH₃ and the second H. In the equation, * marks a group on the surface.", "series": [{"series": "elimination from an adsorbed fragment, as the face changes (reaction: CH₃* + H* → CH₂* + H₂(g); crystal: 4H-SiC; cover of the other sites: H)", "what_changes": "the face", "here": "(11-20), at two bonded surface atoms (Si–CH₃ and C–H)"}, {"series": "elimination from an adsorbed fragment, as the reaction changes (crystal: 4H-SiC; face: (11-20); cover of the other sites: H; site: two bonded surface atoms)", "what_changes": "the reaction", "here": "CH₃* + H* → CH₂* + H₂(g), at two bonded surface atoms (Si–CH₃ and C–H)"}], "method": {"slab": "The slab has 5 atomic layers, and was built at the bulk's r²SCAN+rVV10 lattice constants. Its lowest layer is held, as is the underside's ending of H. The top's reconstruction and cover were chosen, and weren't tested against others. For this record DFT relaxed all but the 32 held atoms of the slab's 115 (Si₄₀C₄₁H₃₄), in a periodic cell of 10.65 by 10.07 Å at 90° (1.07 nm²) that is 25 Å high. Any DFT that went into making the slab beforehand, as for its lattice constants, was done in our DFT code, another plane-wave PAW code.", "dft": "Plane-wave PAW DFT in VASP 6.6.1, with a cutoff of 500 eV, a 2×2 mesh of k-points shifted from Γ by 0.5 and 0.5 of a step, Gaussian smearing of 0.02 eV and a dipole correction. Each gas is one molecule in a box, at the same cutoff. The PAW datasets are VASP's C_GW_new, H_GW and Si, whose projectors are applied in real space on slabs. Structures were converged on r²SCAN+rVV10's own forces, to 0.03 eV/Å unless a doubt says otherwise, by our optimiser, in which a learned potential only chooses the next point. Each energy is then a single point from a fresh start, with its total moment held at a whole number. Where a closed shell on a slab had orbitals that polarise easily, or a narrow gap, a start with opposed moments was tried too, and a triplet if that won, if the gap was narrow or, in r²SCAN+rVV10, if one atom had filled and empty levels close together. A molecule with a small gap was tried at other total moments. Other methods began from r²SCAN+rVV10's moments, and on a slab kept an open shell's total. The lowest state is given, and that search can miss a lower one. The values in HSE06-D3(BJ), rev-vdW-DF2 and RPBE are such single points on r²SCAN+rVV10's structures, and not those methods' own minima or saddles. RPBE has no dispersion term, so can put a state that dispersion binds, as it does a large adsorbed molecule, far too high. Short launches in RPBE start each run, seed its spins, and print the charges of r²SCAN+rVV10's orbitals, which they then hold still. Their energies and forces, of which VASP can warn, aren't used.", "search": "Paths were searched with the potential PET-MAD (PET-MAD-S 1.6, learned from r²SCAN without spin), with D3(BJ) added. From 6 choices of reacting atoms it relaxed 95 poses with the bonds half made, tried to climb from 2 of them to saddles, and drove the bonds from 10 other starts, and found 11 paths, repeats included. The choices were of these sorts: the group's H leaves with the other site's H; the group's H leaves with the other site's H, and its C atom bonds to that site. 5 of the lowest paths were then tried in DFT. The record gives one that runs downhill from the gas if there is one, and otherwise the lowest, preferring those without side reactions. Each saddle has a negative curvature in DFT, and was followed down on both sides. A lower path, or another reaction altogether, may exist.", "zero_point_terms": "They are harmonic, from the vibrations of 10 atoms at and around the reacting bonds, with all the others held. Each is for r²SCAN+rVV10's own states, and needn't suit a method whose value is between others. DFT's are from central differences of 0.03 Å, which soften the turning of an X–H, so that a free H₂'s or HF's reads up to about 200i cm⁻¹. "}, "known_errors": ["This sort of step hasn't been checked against measurements. Where 17 of our saddles' energies from the gas were set against experiments, mostly for small molecules on silicon and metals, r²SCAN+rVV10 was off by 0.38 eV on average (70% of their mean size), and too low in 16. On the same structures the error was 0.30 eV (55%) in rev-vdW-DF2, 0.28 eV (51%) in RPBE. These checks, and any counts of repeated searches, are from calculations in our DFT code, another code. On our DFT code's structures for 81 cases, VASP's barriers and energies differed from that code's by a mean 0.016 eV in r²SCAN+rVV10 (1.4% of their mean size), by 0.009 eV or less in HSE06-D3(BJ) and RPBE (under 1%), and by 0.031 eV in rev-vdW-DF2 (3%). In the 38 quickest of 64 cases that were repeated whole, r²SCAN+rVV10's values differed by a median 0.013 eV (1%). But three of those searches ended with another path or site, and had values up to fourfold, or 1.5 eV, apart.", "In 94 random steps of this kind, a second search with two to four times the tries found a path more than 0.1 eV lower, or one with no barrier, in 6, where barriers averaged 1.0 eV. Six slower ones hadn't ended, and neither search can find a mechanism that wasn't among its routes.", "In our DFT code, a finer k-mesh moved barriers and reaction energies by under 0.01 eV on average (under 1%), and by 0.17 eV at most.", "Energies are electronic ones, extrapolated to no smearing, with no zero-point, thermal or entropy terms and no spin–orbit coupling. They hold for this slab and coverage, and the slab's size wasn't varied for this case."], "doubts": ["Some of these results are doubtful; see the notes after them."], "reacting_bonds": {"site_and_mechanism": "the group's H leaves with the other site's H", "bonds_to_form": ["H115–H111"], "bonds_to_break": ["C112–H115", "C8–H111"]}, "outcome": "One saddle was found on the path.", "values": [{"quantity": "barrier", "definition": "The energy of the saddle less that of the surface before the step.", "eV": {"r²SCAN+rVV10": 4.44, "HSE06-D3(BJ)": 4.67, "rev-vdW-DF2": 4.36, "RPBE": 4.4}, "agreement": "The slab's 3 methods with dispersion span 0.31 eV, or 7% of r²SCAN+rVV10's value.", "zero_point_term_to_add_eV": {"r²SCAN+rVV10": -0.32}}, {"quantity": "reverse barrier", "definition": "The energy of the saddle less that of the path's end.", "eV": {"r²SCAN+rVV10": 0.4, "HSE06-D3(BJ)": 0.39, "rev-vdW-DF2": 0.24, "RPBE": 0.47}, "agreement": "The slab's 3 methods with dispersion span 0.16 eV, or 40% of r²SCAN+rVV10's value.", "zero_point_term_to_add_eV": {"r²SCAN+rVV10": 0.05}}, {"quantity": "reaction energy", "definition": "The energy of the products apart less that of the surface before the step. It's negative where the step releases energy. The surface after was relaxed from this path's end, and may not be in its lowest form.", "eV": {"r²SCAN+rVV10": 4.09, "HSE06-D3(BJ)": 4.36, "rev-vdW-DF2": 4.18, "RPBE": 3.9}, "agreement": "The slab's 3 methods with dispersion agree on the sign, and span 0.27 eV, or 7% of r²SCAN+rVV10's value. RPBE, without dispersion, has the same sign as r²SCAN+rVV10.", "zero_point_term_to_add_eV": {"r²SCAN+rVV10": -0.4}}, {"quantity": "reaction energy to the lowest product found", "definition": "The same equation's energy, to the lowest product of a separate search over sites and conformers, which a learned potential proposed and DFT relaxed. No path to that product was calculated. This case's series take this value. Its route or site, before it relaxed: the group's H leaves with the other site's H, and its C atom bonds to that site. In it C8 is bonded to C112, Si6, Si9 and Si26; C112 is bonded to H114, H113, C8 and Si9.", "eV": {"r²SCAN+rVV10": 3.36, "HSE06-D3(BJ)": 3.4, "rev-vdW-DF2": 3.13, "RPBE": 2.99}, "agreement": "The slab's 3 methods with dispersion agree on the sign, and span 0.27 eV, or 8% of r²SCAN+rVV10's value. RPBE, without dispersion, has the same sign as r²SCAN+rVV10."}, {"quantity": "reaction energy before anything leaves", "definition": "The energy of the path's end less that of the surface before the step.", "eV": {"r²SCAN+rVV10": 4.04, "HSE06-D3(BJ)": 4.29, "rev-vdW-DF2": 4.12, "RPBE": 3.93}, "agreement": "The slab's 3 methods with dispersion agree on the sign, and span 0.25 eV, or 6% of r²SCAN+rVV10's value. RPBE, without dispersion, has the same sign as r²SCAN+rVV10.", "zero_point_term_to_add_eV": {"r²SCAN+rVV10": -0.37}}, {"quantity": "desorption energy of what leaves", "definition": "The energy of the products apart less that of the path's end. It includes the surface's relaxation afterwards, and no barrier to it was searched for.", "eV": {"r²SCAN+rVV10": 0.05, "HSE06-D3(BJ)": 0.07, "rev-vdW-DF2": 0.06, "RPBE": -0.03}, "agreement": "The slab's 3 methods with dispersion agree on the sign, and span 0.02 eV.", "zero_point_term_to_add_eV": {"r²SCAN+rVV10": -0.02}}], "rate_constants": {"about": "log₁₀ of rates in s⁻¹ over one saddle at one site, by harmonic transition-state theory. Each takes its method's energies, and r²SCAN+rVV10's quantum vibrations of the atoms that the zero-point terms cover, with those under 50 cm⁻¹ raised to that. The spread is that of the methods with dispersion. It isn't the whole error, since tunnelling, other paths, anharmonic motion and the other atoms' entropy are left out. None is given where a barrier is too low for the theory, or from a molecule that the method binds by under 3kT. They haven't been checked against measurements, and aren't rates of growth or etching.", "tables": [{"of": "From the surface before the step over the saddle.", "rates": [{"celsius": 1100, "log10_per_second": {"r²SCAN+rVV10": -0.9, "HSE06-D3(BJ)": -1.8, "rev-vdW-DF2": -0.6, "RPBE": -0.8}, "spread_in_decades": 1.2}, {"celsius": 1350, "log10_per_second": {"r²SCAN+rVV10": 1.5, "HSE06-D3(BJ)": 0.8, "rev-vdW-DF2": 1.8, "RPBE": 1.7}, "spread_in_decades": 1.0}, {"celsius": 1600, "log10_per_second": {"r²SCAN+rVV10": 3.3, "HSE06-D3(BJ)": 2.7, "rev-vdW-DF2": 3.5, "RPBE": 3.4}, "spread_in_decades": 0.8}]}]}, "notes": ["HSE06-D3(BJ)'s exact exchange is on VASP's coarser grid (PRECFOCK = Fast). "], "states": {"about": "All of these are r²SCAN+rVV10's, unless a key names another method. An atom's number is its place in the cell, and a bonded neighbour is any atom within about 1.3 times the sum of the covalent radii, which at a saddle can be a mere contact. Energies count from the surface before the step, with any arriving gas far away. An imaginary wavenumber is from DFT's curvature along a direction that the optimiser's model gave, so its size is roughly a lower limit. Stiff vibrations are the harmonic ones above 1300 cm⁻¹, of the atoms around the reacting bonds alone. An atom's moment is that within its Voronoi cell. A slab's gap and edges are those of the whole thin slab at its k-points, surface states and underside included, so they aren't the material's own. Those points omit Γ, so they can overstate even the slab's gap, and serve only to compare states. Where a molecule has no bound empty level, its LUMO is a state of its box. The dipole is the whole cell's, and is positive where its positive end is on top. Bader's charges are from VASP's smooth valence density, in basins that critic2 found, and in tests lay up to 0.23 e from those of our DFT code (about 6% of Si's, and 10% of H's). ", "in_order": [{"state": "the surface before the step", "is": "a minimum", "energy_eV": 0.0, "lengths_Å": {"H115–H111": 4.04, "C112–H115": 1.09, "C8–H111": 1.1}, "stiff_vibrations_per_cm": [1437, 1447, 2143, 3007, 3012, 3090, 3132], "bonded_neighbours_Å": {"C8": "H111 1.10, Si6 1.86, Si9 1.87, Si26 1.87", "H111": "C8 1.10", "C112": "H113 1.09, H115 1.09, H114 1.10, Si9 1.88", "H115": "C112 1.09"}, "bader_charges_e": {"C8": -2.07, "H111": -0.02, "C112": -0.73, "H115": 0.01}, "gap_eV": {"r²SCAN+rVV10": 3.95, "HSE06-D3(BJ)": 4.53}, "band_edges_from_the_vacuum_eV": {"r²SCAN+rVV10": {"highest_filled": -5.49, "lowest_empty": -1.54}, "HSE06-D3(BJ)": {"highest_filled": -5.89, "lowest_empty": -1.36}}, "dipole_e_Å": 0.06}, {"state": "the path's start", "is": "a minimum", "energy_eV": 0.0, "lengths_Å": {"H115–H111": 2.69, "C112–H115": 1.1, "C8–H111": 1.1}}, {"state": "the saddle", "is": "a saddle", "energy_eV": 4.44, "lengths_Å": {"H115–H111": 0.82, "C112–H115": 1.89, "C8–H111": 1.91}, "angles_deg": {"C112–H115–H111": 128, "C8–H111–H115": 124}, "imaginary_wavenumber_per_cm": 916, "stiff_vibrations_per_cm": [1376, 2145, 2953, 3101, 3195], "bonded_neighbours_Å": {"C8": "Si6 1.84, Si26 1.85, Si9 1.85", "H111": "H115 0.82", "C112": "H114 1.09, H113 1.09, Si9 1.86", "H115": "H111 0.82"}, "bader_charges_e": {"C8": -2.19, "H111": 0.01, "C112": -0.74, "H115": 0.0}, "moments_muB": {"cell": 0.0, "C8": -0.57, "C112": 0.55}, "gap_eV": {"r²SCAN+rVV10": 1.92, "HSE06-D3(BJ)": 2.59}, "dipole_e_Å": 0.03}, {"state": "the path's end", "is": "a minimum", "energy_eV": 4.04, "lengths_Å": {"H115–H111": 0.75, "C112–H115": 4.15, "C8–H111": 3.34}, "stiff_vibrations_per_cm": [1374, 2159, 3095, 3190, 4349], "bonded_neighbours_Å": {"C8": "Si6 1.84, Si9 1.84, Si26 1.85", "H111": "H115 0.75", "C112": "H114 1.09, H113 1.09, Si9 1.85", "H115": "H111 0.75"}, "bader_charges_e": {"C8": -2.18, "H111": 0.01, "C112": -0.8, "H115": -0.01}, "moments_muB": {"cell": 0.0, "C8": -0.73, "C112": 0.72}, "gap_eV": {"r²SCAN+rVV10": 1.78, "HSE06-D3(BJ)": 2.48}, "dipole_e_Å": 0.03}, {"state": "the surface after the step", "is": "a minimum", "stiff_vibrations_per_cm": [1374, 2151, 3092, 3189], "bonded_neighbours_Å": {"C8": "Si6 1.84, Si9 1.84, Si26 1.85", "C112": "H114 1.09, H113 1.09, Si9 1.85"}, "bader_charges_e": {"C8": -2.18, "C112": -0.75}, "moments_muB": {"cell": 0.0, "C8": -0.73, "C112": 0.72}, "gap_eV": {"r²SCAN+rVV10": 1.79, "HSE06-D3(BJ)": 2.49}, "band_edges_from_the_vacuum_eV": {"r²SCAN+rVV10": {"highest_filled": -5.43, "lowest_empty": -3.64}, "HSE06-D3(BJ)": {"highest_filled": -5.83, "lowest_empty": -3.34}}, "dipole_e_Å": 0.03}, {"state": "the leaving gas", "is": "a molecule of H₂", "lengths_Å": {"H115–H111": 0.74}, "stiff_vibrations_per_cm": [4378], "bonded_neighbours_Å": {"H111": "H115 0.74", "H115": "H111 0.74"}, "bader_charges_e": {"H111": -0.03, "H115": 0.03}, "homo_lumo_gap_eV": {"r²SCAN+rVV10": 10.87, "HSE06-D3(BJ)": 11.46}}]}, "structures": {"about": "Positions in Å of the reacting groups and the atoms that hold them, with the vacuum along +z. The slab is periodic in its plane, so two bonded atoms may be printed a cell apart. The minima and saddles are r²SCAN+rVV10's.", "the path's start": "Si6 6.22 2.53 13.32; C8 6.20 4.39 13.30; Si9 4.46 5.07 13.39; Si26 7.11 5.04 11.80; H111 6.73 4.73 14.20; C112 3.83 4.69 15.11; H113 2.89 5.20 15.35; H114 3.73 3.63 15.37; H115 4.59 5.11 15.78", "the saddle": "Si6 6.23 2.53 13.34; C8 6.13 4.36 13.20; Si9 4.44 5.07 13.38; Si26 7.12 5.05 11.80; H111 6.23 4.76 15.07; C112 3.76 4.64 15.06; H113 3.22 5.39 15.64; H114 3.74 3.65 15.49; H115 5.57 4.84 15.55", "the path's end": "Si6 6.23 2.52 13.35; C8 6.13 4.34 13.19; Si9 4.45 5.07 13.39; Si26 7.12 5.04 11.80; H111 7.18 3.67 16.28; C112 3.78 4.61 15.05; H113 3.14 5.29 15.61; H114 4.13 3.75 15.61; H115 7.28 3.03 16.65"}, "notes_on_the_results": {"doubts": ["On this path the group's C atom doesn't bond to the site that has lost its H. So the path's reaction energy, and any reverse barrier, are those of a form that lies well above the lowest product."]}, "run_times": ["relaxations with the learned potential PET-MAD and D3(BJ) (115 atoms): 61 s on 8 vCPUs (Intel Xeon).", "search for the step's paths with the learned potential PET-MAD and D3(BJ) (115 atoms): 1,703 s on 16 vCPUs (Intel Xeon).", "r²SCAN+rVV10 relaxation in VASP, with the learned potential PET-MAD choosing the steps, 4 runs (113 to 115 atoms): 321 to 935 s each on 32 vCPUs (AMD EPYC, Intel Xeon).", "r²SCAN+rVV10 single point in VASP, after a rough start in RPBE, 8 runs (113 to 115 atoms): 289 to 2,434 s each on 32 vCPUs (AMD EPYC, Intel Xeon).", "r²SCAN+rVV10 search for saddles and their ends in VASP, with the learned potential PET-MAD choosing the steps (115 atoms): 24,948 s on 32 vCPUs (AMD EPYC).", "r²SCAN+rVV10 relaxation of a molecule in VASP, with the learned potential PET-MAD choosing the steps (2 atoms): 95 s on 8 vCPUs (AMD EPYC).", "r²SCAN+rVV10 single point of a molecule in VASP, after a rough start in RPBE (2 atoms): 107 s on 8 vCPUs (AMD EPYC).", "rev-vdW-DF2 single point of a molecule in VASP, after a rough start in RPBE (2 atoms): 40 s on 8 vCPUs (Intel Xeon).", "RPBE single point of a molecule in VASP, after a rough start in RPBE (2 atoms): 20 s on 8 vCPUs (AMD EPYC).", "HSE06-D3(BJ) single point of a molecule in VASP, after a rough start in RPBE (2 atoms): 26 s on 8 vCPUs (Intel Xeon).", "rev-vdW-DF2 single point in VASP, after a rough start in RPBE, 2 runs (113 to 115 atoms): 218 to 281 s each on 16 vCPUs (AMD EPYC).", "RPBE single point in VASP, after a rough start in RPBE, 2 runs (113 to 115 atoms): 213 to 362 s each on 16 vCPUs (Intel Xeon).", "HSE06-D3(BJ) single point in VASP, after a rough start in RPBE, 5 runs (113 to 115 atoms): 596 to 1,868 s each on 32 vCPUs (AMD EPYC, Intel Xeon).", "rev-vdW-DF2 single point in VASP, after a rough start in RPBE, 3 runs (113 to 115 atoms): 342 to 433 s each on 32 vCPUs (AMD EPYC, Intel Xeon).", "RPBE single point in VASP, after a rough start in RPBE, 3 runs (113 to 115 atoms): 289 to 491 s each on 32 vCPUs (AMD EPYC, Intel Xeon).", "r²SCAN+rVV10 force constants by finite differences in VASP, 4 runs (113 to 115 atoms): 5,223 to 10,970 s each on 32 vCPUs (AMD EPYC, Intel Xeon).", "r²SCAN+rVV10 force constants by finite differences in VASP (2 atoms): 310 s on 8 vCPUs (Intel Xeon).", "search for the lowest product with the learned potential PET-MAD and D3(BJ) (115 atoms): 258 s on 16 vCPUs (AMD EPYC)."]}